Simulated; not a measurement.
{"formula": "Na4SrSi3O9", "space_group": "R32", "property": "dielectric response", "method": {"name": "r²SCAN perturbation theory, at 0 K", "program": "dft", "known_error": "In our tests against measurements, in r²SCAN, electronic permittivities of main-group and closed-shell compounds were typically 4% too high (65 crystals)."}, "notes": ["The indices and the reflectance, at normal incidence, hold well below the gap and above the vibrations, and the polarisability is by Clausius and Mossotti's relation. A single permittivity is a mean over directions, and the single index and the reflectance follow from the mean electronic permittivity. The principal indices are listed lowest first, and the birefringence is their spread.", "Tensors have x along a and y in the plane of a and b, and a Born tensor is that of the atom at its site's listed position, with a row for each direction of the field. An element's sites are numbered in the structure's order.", "The listed frequencies are harmonic, at Γ and transverse, with each degenerate set given once, and a negative one is imaginary. Stability away from Γ wasn't calculated.", "The remaining notes are on the crystal's structure and ground state.", "The gap in r²SCAN is typically 20 to 30% too narrow, by our tests."], "caution": "Some of these results are doubtful; see the notes after them.", "structure": {"cell": {"a": 10.779, "c": 6.557}, "sites": [["Na", "3a", 0, 0, 0], ["Na", "9e", 0.4802, 0, 0.5], ["Sr", "3b", 0, 0, 0.5], ["Si", "9d", 0.5339, 0, 0], ["O", "9e", 0.7404, 0, 0.5], ["O", "18f", 0.0634, 0.2022, 0.2309]], "relaxed_in": "r²SCAN", "starting_structure": "a calculated one from the Materials Project"}, "values": {"static_permittivity": null, "electronic_permittivity": 2.51, "ionic_permittivity": null, "refractive_index": 1.59, "principal_refractive_indices": [1.58, 1.588, 1.588], "birefringence": 0.007, "reflectance_below_the_gap": 0.051, "electronic_polarisability_Å3_per_formula_unit": 17.6, "static_permittivity_tensor": null, "electronic_permittivity_tensor": [[2.52, 0, 0], [0, 2.52, 0], [0, 0, 2.5]], "born_charges_e": [{"site": "Na1", "mean": 1.1, "tensor": [[1.05, 0, 0], [0, 1.05, 0], [0, 0, 1.21]]}, {"site": "Na2", "mean": 1.1, "tensor": [[1.11, 0, 0], [0, 1.03, 0.04], [0, 0.07, 1.16]]}, {"site": "Sr", "mean": 2.36, "tensor": [[2.47, 0, 0], [0, 2.47, 0], [0, 0, 2.15]]}, {"site": "Si", "mean": 2.95, "tensor": [[2.87, 0, 0], [0, 3.13, -0.18], [0, -0.42, 2.87]]}, {"site": "O1", "mean": -1.87, "tensor": [[-1.35, 0, 0], [0, -2.23, -0.95], [0, -1.19, -2.04]]}, {"site": "O2", "mean": -1.67, "tensor": [[-1.49, -0.32, -0.19], [-0.21, -1.96, -0.04], [-0.12, 0.01, -1.55]]}], "infrared_active_frequencies_cm-1": [-75, 26, 37, 50, 115, 135, 146, 169, 196, 209, 224, 225, 251, 299, 331, 347, 427, 440, 471, 506, 656, 917, 970, 1053, 1055, 1070], "permittivity_that_each_adds": null, "other_optical_frequencies_cm-1": [179, 229, 341, 436, 569, 974], "highest_polar_longitudinal_frequency_cm-1": 1137}, "ground_state": {"method": "r²SCAN", "program": "dft", "energy_above_hull_meV_per_atom": 36, "magnetic_order": "none"}, "notes_on_the_results": {"notes": ["The static permittivity is too unsure to count as a result. A vibration at Γ is imaginary, at 75i cm⁻¹, so in r²SCAN the crystal would distort, unless zero-point motion or heat holds it. The ions' response holds only at a minimum. Moving the atoms along the vibration at 75i cm⁻¹ would lower the space group to R3. From the electrons and the real vibrations alone, the static permittivity would be 9.47 in the plane of a and b and 92.7 along c, with a mean of 37.2. That leaves out a polar vibration that came out imaginary or at zero, so a real crystal's value may be far higher for a field along that vibration's dipole.", "The lowest optical vibration's kinetic energy is 60% O and 36% Na, and the highest one's 85% O and 15% Si.", "By site, the lowest vibration's kinetic energy is 42% O1, 36% Na2 and 18% O2."]}, "run_times": {"this_property": ["r²SCAN DFPT Γ-point phonons, permittivity and Born charges with their ground state (17 atoms, 54 k-points, further k-points of its own for the field's response): 30 s on 16 vCPUs (AMD EPYC)."]}}